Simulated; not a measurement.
{"material": "amorphous SiO₂/largely crystalline HfO₂ with an oxide layer of 50% Cs and 50% Te", "family": "dipole layers between amorphous silica and largely crystalline hafnia", "design": {"dopant": "Te", "codopant": "Cs", "share": 50}, "added_cations_1e14_per_cm2": {"Cs": 3.63, "Te": 3.63}, "method": "Learned potentials made this structure. NEP89 quenched the two films, and PET-MAD relaxed them, and then, with every mass set to 25 u, melted the middle of the stack at 5000 K, held it at 3200 K for 4.5 ps, cooled it to 1400 K in 9 ps and then to 100 K, and relaxed it. r²SCAN at 500 eV (PAW, Γ point, dipole correction) then relaxed it for up to 12 steps, towards 0.12 eV/Å. Atoms tagged 0 stayed where the potentials put them, and those tagged 2 moved as one body. The undoped stacks' and crystalline oxides' values were calculated beforehand in the DFT code, with the same PAW files. A threshold shift is the vacuum step of a blank, which is the same stack with a layer of HfO₂, less this stack's.", "check_against_measurements": "This method missed its check: for six elements, differences between mean shifts were 0.32 V off, where 0.25 was allowed and predicting no change gives 0.44. That supports a large change's direction, and not its size. The other quantities are unchecked. No measured shift was compared for Cs. No measured shift was compared for Te.", "limits": "There is no silicon channel, gate metal or fixed charge, and the layer was put at the interface by hand. The potentials have no explicit long-range electrostatics. PET-MAD's energies favour large dipoles more than r²SCAN's do, so it probably exaggerates differences between layers. The slab's free faces can set its gap. The melt's height is fixed by an assumed volume for each oxide, which the added thickness mostly repeats.", "note": "This is one small glass. Its step scatters from glass to glass by 0.6 to 1.2 V, depending on the layer, so only the mean of many is a prediction. A state's shares are as the DFT code divides it among the atoms, and another division would give other shares.", "zero_of_the_shifts": "The blank only adds HfO₂ to HfO₂, which should shift nothing, yet its vacuum step lies 0.26 ± 0.05 V from that of the stack with no layer, for an unknown cause. So the zero of these shifts is unsure by about that much, and those from the blank were mostly more negative than the measured ones.", "threshold_shift_of_all_cells_V": {"mean": -1.445, "standard_error": 0.093, "cells": 127, "mean_from_the_stack_with_no_layer": -1.183}, "r2SCAN": {"vacuum_step_hafnia_less_silica_eV": -0.893, "slab_gap_eV": 3.173, "highest_filled_state_shares": {"O": 0.9, "Si": 0.0, "Hf": 0.07, "Te": 0.0, "Cs": 0.04}, "lowest_empty_state_shares": {"O": 0.42, "Si": 0.01, "Hf": 0.03, "Te": 0.49, "Cs": 0.05}, "threshold_shift_V": -0.524, "largest_force_left_eV_per_angstrom": 0.067, "dopants": {"Cs": {"effective_coordination_number": 5.87, "oxygen_bond_angstrom": 3.099, "share_of_its_oxygens_on_Si": 0.24, "share_of_its_oxygens_on_Hf": 0.67}, "Te": {"effective_coordination_number": 3.52, "oxygen_bond_angstrom": 1.953, "share_of_its_oxygens_on_Si": 0.5, "share_of_its_oxygens_on_Hf": 0.36}}, "Si_O_Si_bridges": 44, "oxygens_on_one_Si": 8, "O_O_bonds": 0}, "structure_from_the_learned_potentials": {"cell_angstrom": [10.5, 10.5, 30.0], "elements": "O O O O O O Si O O O O O Si Si O O Si O O Si O O Si Si O O O Si O Si Si O O O O O Si O O O Si O O Si Si Si O Si Si Si Si Si O O Si Si O O O O O Si O O Si O O O O O O O Hf O Hf Hf O Hf Hf Hf O Hf O O O O O O O Hf Hf O Hf Hf O O O O Hf O O O Hf O O O O Hf O O O O O Hf O O O Hf Hf Hf O Hf O O O Hf Hf O O O O O O O O O O Hf Hf O O O Hf O O Te Cs O O Te Te Cs O Cs O O Te O O O Cs O", "tags": "110111010000111101000011111101010110011010100010111110011111100110000001211121212222122121212111212211212112111221112111122221221122122221211122111111111111111111", "positions_angstrom": [[8.595, 2.369, 11.552], [8.648, 7.636, 12.806], [5.738, 10.232, 6.161], [6.123, 6.132, 11.516], [2.218, 5.432, 10.09], [4.465, 1.386, 10.549], [6.43, 6.566, 7.389], [4.134, 5.579, 13.152], [1.25, 0.537, 7.274], [0.655, 1.933, 5.153], [3.642, 8.702, 6.599], [6.142, 5.999, 8.911], [5.076, 2.111, 11.875], [2.654, 6.994, 9.869], [10.045, 1.346, 8.946], [8.219, 7.166, 10.272], [0.728, 7.141, 7.79], [2.243, 1.858, 9.307], [9.621, 7.134, 5.243], [8.644, 1.46, 8.128], [10.139, 5.967, 7.547], [3.02, 0.403, 5.481], [3.2, 4.277, 13.322], [0.136, 9.988, 12.092], [9.096, 8.197, 15.378], [0.298, 0.973, 11.512], [10.481, 6.205, 11.377], [1.059, 4.984, 11.176], [0.461, 9.756, 5.048], [7.09, 5.985, 10.239], [0.999, 1.764, 8.31], [5.494, 7.848, 13.388], [2.16, 6.698, 7.138], [1.241, 7.58, 9.267], [7.218, 9.601, 14.015], [4.944, 6.432, 6.674], [1.363, 0.512, 5.657], [7.654, 2.364, 9.064], [9.665, 9.99, 13.389], [7.773, 0.113, 7.902], [3.432, 0.764, 9.489], [8.379, 9.39, 5.731], [7.973, 4.64, 10.299], [7.14, 9.61, 6.788], [4.124, 10.233, 6.538], [3.674, 7.267, 7.31], [6.142, 3.133, 11.221], [10.28, 2.947, 6.138], [5.578, 6.272, 13.035], [9.406, 7.427, 11.359], [2.895, 9.212, 11.672], [7.595, 3.087, 10.511], [0.275, 3.595, 10.839], [0.056, 8.493, 7.194], [9.87, 8.713, 5.742], [8.697, 8.806, 13.989], [10.041, 8.895, 11.043], [6.433, 5.509, 14.172], [3.998, 2.936, 12.786], [1.896, 4.578, 12.464], [7.74, 2.617, 18.96], [9.252, 5.818, 6.191], [8.962, 2.128, 6.676], [3.006, 7.637, 11.312], [10.188, 2.446, 11.856], [9.746, 4.379, 5.547], [3.961, 7.389, 8.905], [6.796, 8.162, 7.452], [7.65, 5.815, 6.596], [4.055, 0.388, 8.032], [0.745, 3.134, 7.454], [2.835, 9.944, 10.219], [5.297, 6.695, 23.422], [0.317, 5.876, 14.268], [6.965, 2.393, 20.782], [8.598, 7.32, 17.97], [5.296, 2.811, 24.895], [8.898, 3.77, 17.74], [3.546, 4.107, 24.525], [3.54, 0.532, 20.294], [1.797, 2.812, 24.897], [7.048, 9.358, 24.523], [0.047, 0.328, 23.137], [7.046, 2.857, 22.941], [8.823, 9.312, 17.909], [5.299, 8.063, 24.893], [5.296, 0.003, 24.947], [4.817, 9.284, 20.662], [3.544, 2.856, 22.94], [10.418, 5.43, 20.594], [3.546, 9.358, 24.523], [2.102, 9.191, 20.457], [7.044, 4.107, 24.525], [0.224, 2.428, 20.717], [3.506, 2.644, 19.679], [1.541, 6.848, 21.36], [3.546, 0.329, 23.133], [7.67, 4.179, 16.139], [8.794, 6.693, 23.423], [0.05, 8.108, 22.936], [8.73, 4.368, 21.144], [0.131, 1.047, 19.297], [0.047, 9.355, 24.524], [1.816, 1.371, 21.344], [3.548, 5.58, 23.136], [1.483, 4.17, 21.119], [10.453, 3.494, 16.071], [1.796, 6.693, 23.421], [2.688, 4.17, 14.868], [0.693, 0.818, 15.419], [9.02, 1.711, 17.095], [8.797, 8.062, 24.894], [8.796, 0.004, 24.952], [7.206, 5.703, 20.64], [5.836, 4.164, 20.692], [5.238, 1.475, 21.348], [0.047, 2.855, 22.943], [8.788, 0.546, 18.855], [0.195, 8.508, 20.836], [3.555, 4.087, 20.892], [10.359, 7.167, 19.309], [5.298, 1.444, 23.422], [3.548, 8.107, 22.938], [1.796, 5.253, 24.948], [5.296, 5.253, 24.95], [6.9, 9.06, 20.842], [1.796, 1.443, 23.424], [8.798, 2.813, 24.898], [4.091, 9.779, 12.596], [8.924, 6.834, 21.374], [8.793, 5.253, 24.951], [7.045, 5.579, 23.135], [3.548, 5.856, 19.908], [7.05, 8.108, 22.937], [1.796, 8.062, 24.892], [7.049, 0.331, 23.135], [1.797, 0.003, 24.95], [3.536, 7.663, 20.838], [0.045, 4.107, 24.527], [8.856, 1.671, 21.301], [5.479, 6.858, 21.382], [8.996, 9.505, 20.677], [8.798, 1.445, 23.426], [0.044, 5.58, 23.137], [1.588, 9.47, 12.564], [1.015, 5.148, 15.749], [2.575, 2.153, 17.037], [9.676, 5.818, 16.9], [10.429, 3.932, 19.152], [6.02, 9.541, 12.476], [8.094, 5.826, 15.228], [5.013, 5.016, 17.302], [7.966, 5.392, 18.807], [5.868, 9.776, 16.819], [5.896, 1.015, 12.778], [7.15, 6.864, 16.556], [9.719, 1.811, 15.096], [3.604, 0.107, 18.486], [7.135, 7.663, 19.473], [10.454, 2.749, 13.415], [1.303, 9.016, 16.886], [6.96, 0.305, 19.828]]}, "structure_after_r2SCAN": {"cell_angstrom": [10.5, 10.5, 30.0], "elements": "O O O O O O Si O O O O O Si Si O O Si O O Si O O Si Si O O O Si O Si Si O O O O O Si O O O Si O O Si Si Si O Si Si Si Si Si O O Si Si O O O O O Si O O Si O O O O O O O Hf O Hf Hf O Hf Hf Hf O Hf O O O O O O O Hf Hf O Hf Hf O O O O Hf O O O Hf O O O O Hf O O O O O Hf O O O Hf Hf Hf O Hf O O O Hf Hf O O O O O O O O O O Hf Hf O O O Hf O O Te Cs O O Te Te Cs O Cs O O Te O O O Cs O", "tags": "110111010000111101000011111101010110011010100010111110011111100110000001211121212222122121212111212211212112111221112111122221221122122221211122111111111111111111", "positions_angstrom": [[8.692, 2.376, 11.46], [8.66, 7.652, 12.643], [5.738, 10.232, 6.161], [6.358, 6.145, 11.554], [2.303, 5.433, 10.111], [4.538, 1.385, 10.47], [6.43, 6.566, 7.389], [4.485, 5.38, 13.215], [1.25, 0.537, 7.274], [0.655, 1.933, 5.153], [3.642, 8.702, 6.599], [6.142, 5.999, 8.911], [5.154, 2.061, 11.813], [2.676, 6.998, 9.88], [10.046, 1.351, 8.946], [8.375, 7.119, 10.124], [0.728, 7.141, 7.79], [2.247, 1.851, 9.299], [9.621, 7.134, 5.243], [8.644, 1.46, 8.128], [10.139, 5.967, 7.547], [3.02, 0.403, 5.481], [3.394, 4.203, 13.339], [0.181, 10.014, 12.046], [9.149, 8.139, 15.175], [0.393, 1.013, 11.522], [10.599, 6.227, 11.442], [1.195, 5.005, 11.252], [0.461, 9.756, 5.048], [7.19, 5.985, 10.189], [0.999, 1.764, 8.31], [5.498, 7.804, 13.36], [2.16, 6.698, 7.138], [1.248, 7.555, 9.27], [7.222, 9.557, 13.903], [4.944, 6.432, 6.674], [1.363, 0.512, 5.657], [7.635, 2.352, 9.034], [9.655, 10.014, 13.296], [7.773, 0.113, 7.902], [3.443, 0.767, 9.485], [8.379, 9.39, 5.731], [8.039, 4.62, 10.197], [7.14, 9.61, 6.788], [4.124, 10.233, 6.538], [3.674, 7.267, 7.31], [6.217, 3.125, 11.223], [10.28, 2.947, 6.138], [5.838, 6.237, 13.096], [9.51, 7.435, 11.258], [2.918, 9.212, 11.69], [7.645, 3.086, 10.473], [0.42, 3.633, 10.853], [0.056, 8.493, 7.194], [9.87, 8.713, 5.742], [8.699, 8.794, 13.831], [10.131, 8.92, 10.968], [6.81, 5.673, 14.271], [4.055, 2.831, 12.718], [2.082, 4.647, 12.53], [8.34, 2.405, 18.974], [9.252, 5.818, 6.191], [8.962, 2.128, 6.676], [3.034, 7.644, 11.317], [10.265, 2.491, 11.825], [9.746, 4.379, 5.547], [3.961, 7.389, 8.905], [6.796, 8.162, 7.452], [7.65, 5.815, 6.596], [4.055, 0.388, 8.032], [0.745, 3.134, 7.454], [2.854, 9.961, 10.246], [5.945, 6.477, 23.466], [1.159, 6.177, 14.607], [7.603, 2.169, 20.817], [9.201, 7.144, 18.152], [5.944, 2.593, 24.939], [9.449, 3.623, 17.786], [4.194, 3.889, 24.569], [4.171, 0.31, 20.339], [2.445, 2.594, 24.942], [7.696, 9.14, 24.567], [0.695, 0.111, 23.181], [7.694, 2.64, 22.985], [9.437, 9.119, 17.899], [5.947, 7.846, 24.937], [5.944, -0.214, 24.991], [5.469, 9.073, 20.711], [4.192, 2.639, 22.984], [11.05, 5.221, 20.624], [4.195, 9.14, 24.567], [2.771, 9.006, 20.563], [7.692, 3.89, 24.569], [0.846, 2.231, 20.772], [4.147, 2.464, 19.684], [2.18, 6.64, 21.394], [4.195, 0.112, 23.177], [8.173, 4.09, 16.197], [9.442, 6.476, 23.467], [0.698, 7.89, 22.98], [9.38, 4.138, 21.196], [0.759, 0.85, 19.352], [0.695, 9.137, 24.568], [2.455, 1.192, 21.389], [4.196, 5.362, 23.18], [2.111, 3.96, 21.136], [10.865, 3.472, 16.003], [2.444, 6.476, 23.465], [2.985, 3.995, 14.904], [1.07, 0.899, 14.996], [9.708, 1.566, 17.126], [9.445, 7.845, 24.938], [9.444, -0.214, 24.996], [7.824, 5.484, 20.74], [6.476, 3.937, 20.752], [5.879, 1.254, 21.394], [0.695, 2.637, 22.987], [9.431, 0.352, 18.869], [0.869, 8.313, 20.885], [4.191, 3.859, 20.932], [10.988, 6.967, 19.365], [5.946, 1.226, 23.466], [4.196, 7.889, 22.982], [2.444, 5.035, 24.992], [5.944, 5.036, 24.994], [7.548, 8.897, 20.924], [2.444, 1.226, 23.469], [9.446, 2.595, 24.942], [4.115, 9.755, 12.624], [9.572, 6.608, 21.428], [9.441, 5.036, 24.995], [7.693, 5.362, 23.179], [4.188, 5.635, 19.95], [7.698, 7.89, 22.981], [2.444, 7.844, 24.936], [7.697, 0.114, 23.179], [2.445, -0.215, 24.994], [4.187, 7.445, 20.875], [0.694, 3.89, 24.571], [9.488, 1.442, 21.343], [6.095, 6.617, 21.441], [9.652, 9.28, 20.693], [9.446, 1.227, 23.47], [0.692, 5.362, 23.181], [1.604, 9.454, 12.575], [1.552, 5.065, 15.954], [2.772, 1.81, 17.167], [10.232, 5.752, 16.93], [11.023, 3.737, 19.152], [6.016, 9.46, 12.399], [8.526, 5.778, 15.299], [5.507, 4.588, 17.339], [8.593, 5.193, 18.912], [6.371, 9.496, 16.882], [5.976, 0.926, 12.652], [7.702, 6.687, 16.744], [10.047, 1.849, 15.049], [4.234, -0.088, 18.538], [7.751, 7.461, 19.604], [10.471, 2.907, 13.359], [1.52, 8.8, 15.873], [7.616, 0.104, 19.866]]}, "run_times": ["melt and quench of 2 cells with the learned potential PET-MAD, 64 runs (162 atoms): 2,031 to 5,428 s each on 4 vCPUs (AMD EPYC, Intel Xeon).", "r²SCAN relaxation, 127 runs (162 atoms): 138 to 1,164 s each on 16 vCPUs (AMD EPYC, Intel Xeon).", "HSE06 single point, 4 runs (162 atoms): 661 to 1,314 s each on 16 vCPUs (AMD EPYC, Intel Xeon)."]}